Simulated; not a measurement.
{"formula": "BaPbSn", "space_group": "P3m1", "property": "spin–orbit splittings at the band edges", "method": {"name": "r²SCAN with spin–orbit coupling", "program": "dft", "known_error": "In our tests on 11 semiconductors with no atom heavier than tellurium, r²SCAN's split-off energies were typically 5% under the measured ones (in Carrier and Wei, arXiv:cond-mat/0403409), while its gaps are usually too narrow, and its spin splittings have had only one test against measurement (Sakano et al., arXiv:1205.3005)."}, "notes": ["The bands, and so the gap, were made self-consistent with spin–orbit coupling, with no atom moved.", "The remaining notes are on the crystal's structure and ground state.", "Without spin–orbit coupling, the gap in r²SCAN of a compound of Pb, Bi or Po can be far wider than the real one, as it is in PbTe and Bi₂Te₃.", "With spin–orbit coupling a gap in r²SCAN is usually too narrow, so it needn't be nearer the real one than the gap without."], "values": {"r²SCAN_gap_without_the_coupling_eV": 0.15, "r²SCAN_gap_with_the_coupling_eV": 0.0}, "structure": {"cell": {"a": 4.82, "c": 5.527}, "sites": [["Ba", "1a", 0, 0, 0], ["Pb", "1b", "1/3", "2/3", 0.3974], ["Sn", "1c", "2/3", "1/3", 0.6171]], "relaxed_in": "r²SCAN", "starting_structure": "a calculated one from the Alexandria database"}, "ground_state": {"method": "r²SCAN", "program": "dft", "energy_above_hull_meV_per_atom": 7, "magnetic_order": "none"}, "notes_on_the_results": {"notes": ["With the coupling any gap is under 0.05 eV in this functional, so there are no band edges to tell of."]}, "run_times": {"this_property": ["r²SCAN+SOC single point with band energies (3 atoms, 144 k-points, with a search for the band edges over many further k-points): 10 s on 16 vCPUs (Intel Xeon)."]}}